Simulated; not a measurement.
{"formula": "Li2Ag2Au2InAl", "space_group": "P-4m2", "property": "optical response and colour of a metal", "method": {"name": "r²SCAN", "program": "dft", "known_error": "In our tests on 21 metals, its reflectance near 633 nm missed the measured one by 4 percentage points in the median, but by 19 to 28 in copper, TiN and AuAl₂, and in an earlier test by 38 in VN."}, "notes": ["The spectrum is that of independent particles, without local fields or spin–orbit coupling. The free electrons' damping isn't calculated, but taken as 0.1 eV. The transitions between bands are smeared by 0.1 eV, and their lifetimes, which would smooth peaks and dips, are left out.", "A reflectance is a flat surface's at normal incidence, and the colour is that of its mirror reflection in daylight. They and ε are means over polarisations. The film is free-standing and has that mean ε, and the sunlight is AM1.5G. The sphere is far smaller than the wavelength, and a value for a range is a mean over photon energy. The dip is the lowest clear local minimum from 390 to 750 nm, and its place is only rough.", "r²SCAN puts the filled d bands of Ag and Au too high, so any transitions from them begin too low, in a true metal by some tenths of an eV.", "The lowest plasmon is taken as the first energy at which ε₁ rises through zero with an ε₂ under 2, or under 5 if that zero is sharp."], "values": {"unscreened_plasma_energy_of_free_electrons_eV": 7.73, "least_unscreened_plasma_energy_over_polarisations_eV": 7.64, "polarisation_of_plasmon_and_onset": "none, as they are those of the mean ε", "lowest_plasmon_eV": null, "interband_onset_eV": null, "reflectance_percent": {"450 nm": 56, "550 nm": 60, "633 nm": 80, "650 nm": 82}, "permittivity_at_633_nm": {"ε1": -13, "ε2": 6.1}, "dip_in_reflectance": {"wavelength_nm": 500, "reflectance_percent": 49}, "interband_ε2": {"0.5 eV": 57, "0.75 eV": 53, "1 eV": 24, "1.25 eV": 11, "1.5 eV": 6.3, "2 eV": 5.4, "3 eV": 11, "5 eV": 3.7}, "plasmonic_quality_−ε1/ε2_at_633_nm": 2.1, "colour_CIELAB": {"L*": 83, "a*": 14, "b*": 7, "C*": 15}, "sunlight_absorbed_by_an_opaque_piece_percent": 21, "daylight_through_a_10_nm_film_percent": 44, "width_of_hyperbolic_range_eV": 0.0, "absorption_of_a_small_sphere_in_water_um2_per_um3": {"400 to 700 nm": 21, "700 to 1350 nm": 1.5}, "mean_interband_ε2_from_800_to_2500_nm": 28}, "structure": {"cell": {"a": 4.415, "c": 6.739}, "sites": [["Li", "1a", 0, 0, 0], ["Li", "1c", 0.5, 0.5, 0.5], ["Ag", "2g", 0, 0.5, 0.2687], ["Au", "2g", 0, 0.5, 0.7228], ["In", "1b", 0.5, 0.5, 0], ["Al", "1d", 0, 0, 0.5]], "relaxed_in": "r²SCAN", "starting_structure": "a calculated one from the Open Quantum Materials Database"}, "ground_state": {"method": "r²SCAN", "program": "dft", "energy_above_hull_meV_per_atom": 3, "magnetic_order": "none"}, "notes_on_the_results": {"notes": ["The free electrons' plasma energy is 7.73 eV (7.8 across c and 7.6 along c). The mean ε₁ first rises through zero at 8.31 eV, but with an ε₂ of 2.0 that is too damped to count as a plasmon. With such a loss a zero counts only if its width is under a fifth of its energy, and this one's width is 5.67 eV. The mean ε has no plasmon up to 22 eV.", "Up to 8 eV, the mean ε₂ of the transitions between bands has a local peak of 14 at 2.8 eV. It is already over 1 at 0.3 eV, the lowest energy that is looked at, so no onset is given.", "Between 0.5 and 5 eV, a small sphere of it in water absorbs with its most prominent peak at 4.24 eV, where its cross-section for each volume is 131 μm² per μm³ and ε is −3.3 + 3.2i for the polarisation that absorbs most. The sphere's plasmon needs ε₁ near −3.5 and a small ε₂."]}, "run_times": {"this_property": ["r²SCAN single point with independent-particle optics (8 atoms, 490 k-points, 245-point k-mesh for the optics, 91 bands, k·p interpolation between the k-points): 42 s on 4 vCPUs (Intel Xeon)."]}}